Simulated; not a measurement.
{"formula": "Pb2MoO5", "space_group": "C2/m", "property": "surface energy and band edges", "of": {"face": "(1 0 0)", "termination": "O, with Mo at 1.70 Å beneath it as cut"}, "method": {"name": "r²SCAN on a slab, with HSE06 for the band edges that are marked so", "program": "dft", "known_error": "In our tests on ten faces, ionisation energies were on average 0.4 eV off in HSE06 and 0.8 in r²SCAN, and up to 1.1 and 1.7 too low (MgO), and seven faces' affinities 0.3 and 0.4 eV off on average, and up to 0.9 and 1.2; the surface energy is untested."}, "notes": ["The band edges are the crystal's own, and leave out the face's states in the gap.", "The cut isn't flat, but goes round some atoms.", "The cut breaks 4.7 Pb–O (2.57 Å) bonds per nm², for the two new faces together.", "The slab is bare and stoichiometric. A learned potential (PET-OMat) chose its cut and starting positions, from which r²SCAN relaxed it, with its middle held. A reconstruction may have been missed.", "The remaining notes are on the crystal's structure and ground state.", "In a wide-gap oxide of Ti, V, Nb, Ta, Mo or W, the gap in r²SCAN is typically 0 to 15% below the measured edge of absorption, by our tests."], "structure": {"cell": {"a": 14.26, "b": 5.818, "c": 7.358, "beta": 113.52}, "sites": [["Pb", "4i", 0.0122, 0, 0.2545], ["Pb", "4i", 0.364, 0, 0.8868], ["Mo", "4i", 0.3312, 0, 0.3395], ["O", "4g", 0, 0.247, 0], ["O", "4i", 0.2008, 0, 0.3031], ["O", "4i", 0.4102, 0, 0.599], ["O", "8j", 0.1449, 0.2578, 0.7795]], "relaxed_in": "r²SCAN", "starting_structure": "a measured one from the Crystallography Open Database", "slab": {"atoms": 48, "thickness_A": 19.6, "surface_cell": {"a": 5.82, "b": 7.36, "gamma": 90.0}}}, "values": {"surface_energy_J_per_m2": 0.38, "ionisation_energy_eV": 7.55, "electron_affinity_eV": 4.44, "ionisation_energy_hse06_eV": 7.96, "electron_affinity_hse06_eV": 4.19, "gap_at_face_eV": 2.98, "filled_surface_states_above_valence_top_eV": 0.13, "tensile_surface_stress_averaged_over_directions_N_per_m": 0.3, "outer_atoms_move_out_from_slab_middle_A": {"O": -0.22}}, "ground_state": {"method": "r²SCAN", "program": "dft", "energy_above_hull_meV_per_atom": 0, "magnetic_order": "none"}, "notes_on_the_results": {"notes": ["The values leave out spin–orbit coupling, which takes the crystal's gap from 3.11 to 3.06 eV, and can move both band edges."]}, "run_times": {"this_property": ["The learned potential PET-OMat, first guess at the structure, which DFT may not use (16 atoms): 9 s on 4 vCPUs (AMD EPYC).", "The learned potential PET-OMat, screening and relaxations of candidate slabs, 3 runs (at most 128 atoms): from 2.6 min (1 face) to 15 min (13 faces) on 16 vCPUs (AMD EPYC), summing to 21 min.", "r²SCAN relaxation in a fixed cell, 8 runs (cell with vacuum): from 16 s (32 atoms, 9 k-points, 6 steps) to 69 s (80 atoms, 6 k-points, 8 steps) on 16 vCPUs (AMD EPYC), summing to 4.4 min.", "r²SCAN single point, 10 runs (cell with vacuum): from 13 s (48 atoms, 4 k-points) to 39 s (80 atoms, 9 k-points) on 16 vCPUs (AMD EPYC), summing to 3.6 min.", "r²SCAN single point, 5 runs: from 10 s (16 atoms, 48 k-points) to 30 s (32 atoms, 9 k-points, cell with vacuum) on 4 vCPUs (AMD EPYC), summing to 96 s.", "r²SCAN single point with band energies, 4 runs (cell with vacuum): from 36 s (48 atoms, 12 k-points, bands at 22 k-points) to 85 s (80 atoms, 9 k-points, bands at 20 k-points) on 16 vCPUs (AMD EPYC), summing to 4.1 min.", "r²SCAN single point with band energies, 2 runs (16 atoms, bands at 1 k-point): 8 s (36 k-points) and 9 s (30 k-points) on 4 vCPUs (AMD EPYC).", "HSE06 single point with band energies (16 atoms, 30 k-points, bands at 1 k-point): 17 s on 16 vCPUs (Intel Xeon).", "HSE06 single point, 4 runs (cell with vacuum): from 46 s (32 atoms, 6 k-points) to 73 s (48 atoms, 4 k-points) on 16 vCPUs (AMD EPYC), summing to 4.2 min.", "Together these used 10 vCPU-hours.", "These runs were for 4 cuts of its faces together."]}}